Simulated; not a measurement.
{"formula": "La4SbAsSe2", "space_group": "P2/m", "property": "Mössbauer parameters", "of": {"nucleus": "121Sb"}, "method": {"name": "r²SCAN+rVV10", "program": "dft", "known_error": "In our tests its isomer shifts missed 16 measured ones by 0.5 mm/s on average, and its quadrupole couplings missed 83 measured ones of various elements, three of them Sb's, by 10% in the median."}, "notes": ["The parameters are for atoms at rest. Velocities are for the γ ray of 37.13 keV. The coupling is eQVzz, for the ground level's tabulated quadrupole moment Q of −543 mb (Stone, IAEA, INDC(NDS)-0833, 2021).", "The isomer shift is against InSb, from the density at the nucleus by a straight line that is fitted to the measured shifts of 16 sites. In our tests that line put InSb itself at +0.47 mm/s, and not at zero. How well it ranks similar crystals hasn't been tested.", "Spin–orbit coupling is left out, which can move the gradients at and beside Sb. In our tests it moved some heavy elements' by next to nothing, and Bi's in Bi₂Se₃ by over half."], "caution": "Some of these results are doubtful; see the notes after them.", "structure": {"cell": {"a": 7.588, "b": 4.404, "c": 7.649, "beta": 109.51}, "sites": [["La", "2m", 0.2469, 0, 0.7402], ["La", "2n", 0.2538, 0.5, 0.2603], ["Sb", "1a", 0, 0, 0], ["As", "1f", 0, 0.5, 0.5], ["Se", "1e", 0.5, 0.5, 0], ["Se", "1g", 0.5, 0, 0.5]], "relaxed_in": "r²SCAN+rVV10", "starting_structure": "a calculated one from the Alexandria database"}, "values": {"sites": {"Sb": {"isomer_shift_mm_per_s": 1.17, "quadrupole_coupling_mm_per_s": -0.7, "Vzz_1e21_V_per_m2": 1.59, "asymmetry": 0.3, "Vzz_axis": "at 52° to its shortest bond (to La)"}}}, "ground_state": {"method": "r²SCAN+rVV10", "program": "dft", "energy_above_hull_meV_per_atom": 17, "magnetic_order": "none"}, "notes_on_the_results": {"notes": ["At Sb, a coarser mesh of k-points changes the quadrupole coupling by 0.05 mm/s.", "By Löwdin's projections, Sb's valence shell holds 1.49 s and 3.86 p electrons, of which the p orbital along the axis of Vzz holds 1.29 electrons, and the two across it 1.28 each on average. These counts move charge from anions to cations, so they compare only between sites with like neighbours, and to about 0.03 electron. In our tests an imbalance of under 0.2 electron followed the gradient poorly. In a few test crystals an s electron was worth about −19 mm/s of shift, and a p electron +1."]}, "run_times": {"this_property": ["r²SCAN+rVV10 single point with electric field gradients, 2 runs (8 atoms): 23 s (768 k-points) and 63 s (1,760 k-points) on 16 vCPUs (AMD EPYC).", "r²SCAN+rVV10 single point (8 atoms, 384 k-points): 12 s on 16 vCPUs (AMD EPYC).", "Together these used 26 vCPU-minutes."]}}